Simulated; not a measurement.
{"series": "CH₄ through openings in monolayer 1H-MoS₂", "what_changes": "the opening", "about": "These values are gathered from the members' own records, and the series may have further members that aren't given here. A pair of members is compared in the methods that have both. The methods disagree on it if two put it in opposite orders, each by more than any stated margin, and it's otherwise too close to tell if one is within that margin. Signs are counted likewise. A percentage is null where the mean size is within the margin. Agreement between methods doesn't show that they're right.", "quantities": [{"quantity": "the lowest unbonded minimum that was found at the opening before any hump of the way through, from above, over the free gas and the empty sheet (negative where it binds), in eV", "methods_and_checks": ["Plane-wave PAW DFT in VASP 6.6.1, on a neutral, free-standing sheet. r²SCAN+rVV10 (in TaS₂ and NbS₂, rev-vdW-DF2) relaxed the minima and paths, which the learned potential PET-MAD-S 1.6 proposed, and the other functionals are single points at its structures. Energies are static, with no zero-point terms. This kind missed four of its five marks against measurements, in r²SCAN+rVV10, one of them only for want of two rates. The barriers out of bilayer silica's cage for Ar, Kr and Xe are 1% under, 11% over and 22% over those that we infer from release temperatures on Ru (Zhong et al., Adv. Funct. Mater. 29, 1806583), so their rise from Ar to Xe is 57% too steep. Ten wells on graphene are 19% deeper in all than values scaled from graphite's, and neon's twice as deep. Three wells' heights are within 4%. Of twelve measured limits on rates through perfect sheets, ten are met, and for two we have no rate. We found no measured barrier for a known vacancy, boundary or hole, so those are unchecked. The search can miss a lower path or minimum. Eight random cases were searched again, harder and from another seed: seven gave the same within 2 meV, and one a top 16% higher. In cells 1.8 times as large, three cases on graphene and h-BN had tops and wells within 7%. The other functionals are at the main one's lattice constant, so part of their spread is strain. In graphene and h-BN, RPBE gains about 0.8 eV for each Å by which the sheet's bonds lengthen in all, which can be most of a low barrier, and rev-vdW-DF2 a third of that. On the chalcogenides that turns the relaxations' noise into up to 0.01 eV, or all of helium's well. "], "members": [{"member": "a vacancy of one Mo and all its six S neighbours", "r²SCAN+rVV10": -0.194, "HSE06+D3(BJ)": -0.262, "rev-vdW-DF2": -0.176, "RPBE+D3(0)": -0.203}, {"member": "a hole of one ring (three Mo and three S columns)", "r²SCAN+rVV10": -0.41, "HSE06+D3(BJ)": -0.5, "rev-vdW-DF2": -0.34, "RPBE+D3(0)": -0.33}], "agreement": {"margin": 0.02, "all methods": {"on_each_member's_sign": {"agree": 2, "disagree": 0}, "on_each_pair's_order": {"agree": 1, "disagree": 0}}, "HSE06+D3(BJ) against r²SCAN+rVV10": {"on_each_member's_sign": {"agree": 2, "disagree": 0}, "on_each_pair's_order": {"agree": 1, "disagree": 0}, "mean_difference": -0.079, "mean_absolute_difference_as_percent_of_the_mean_size": 26.2, "mean_absolute_difference_in_changes_between_members_as_percent_of_their_mean_size": 10.2}, "rev-vdW-DF2 against r²SCAN+rVV10": {"on_each_member's_sign": {"agree": 2, "disagree": 0}, "on_each_pair's_order": {"agree": 1, "disagree": 0}, "mean_difference": 0.044, "mean_absolute_difference_as_percent_of_the_mean_size": 14.6, "mean_absolute_difference_in_changes_between_members_as_percent_of_their_mean_size": 24.1}, "RPBE+D3(0) against r²SCAN+rVV10": {"on_each_member's_sign": {"agree": 2, "disagree": 0}, "on_each_pair's_order": {"agree": 1, "disagree": 0}, "mean_difference": 0.0355, "mean_absolute_difference_as_percent_of_the_mean_size": 14.7, "mean_absolute_difference_in_changes_between_members_as_percent_of_their_mean_size": 41.2}}}]}